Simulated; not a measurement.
{"material": "amorphous Al₅₇Si₃₆P₇ oxide", "nominal_atomic_percent": {"Al": 20.73, "O": 63.64, "P": 2.55, "Si": 13.09}, "how_its_cells_were_made": "The learned potential PET-MAD-S 1.6 cooled 6 melts of about 99 atoms (starting temperature 3800 to 4400 K) at 84 to 97 K/ps, with its pressure corrected to DFT's, to 45% of their starting temperature, and then to 300 K in a few ps. VASP, in r²SCAN+rVV10 without spin, then relaxed each glass's atoms and volume at 0 K. Springs kept the hot anions from pairing. So fast a quench leaves more disorder than a real glass has, and the composition may really crystallise or unmix.", "cell": "Number 5 of 6. One cell's values scatter about the glass's.", "atoms_in_the_cell": {"Al": 21, "O": 65, "P": 3, "Si": 13}, "structure": {"method": "A learned potential's quench, last relaxed in r²SCAN+rVV10 by our DFT code.", "cubic_cell_side_angstrom": 10.987, "positions_angstrom": {"Al": [[2.43, 8.38, 8.04], [1.46, 6.85, 3.22], [9.52, 6.44, 1.78], [1.48, 1.2, 6.12], [9.96, 3.26, 2.52], [5.72, 10.49, 1.44], [7.33, 1.25, 0.43], [9.67, 10.49, 5.15], [5.34, 5.04, 1.1], [8.27, 5.34, 5.44], [8.86, 8.76, 7.6], [5.36, 10.94, 9.41], [6.73, 10.08, 6.63], [1.25, 9.41, 5.02], [7.36, 1.27, 3.62], [1.4, 8.9, 10.49], [2.74, 1.84, 8.88], [0.28, 0.03, 8.66], [4.36, 7.05, 3.41], [2.17, 5.83, 5.93], [1.56, 6.2, 9.14]], "O": [[7.03, 0.58, 2.04], [4.0, 7.49, 5.05], [5.69, 0.6, 0.01], [5.39, 9.21, 9.65], [9.01, 4.77, 2.15], [4.24, 4.23, 0.04], [6.94, 8.58, 7.59], [1.07, 7.4, 4.94], [7.47, 5.87, 6.86], [0.13, 6.72, 2.25], [6.41, 3.91, 1.79], [8.37, 9.8, 6.15], [10.87, 2.43, 1.34], [5.24, 9.84, 5.81], [5.89, 7.75, 3.1], [6.64, 9.03, 1.11], [2.05, 9.66, 0.88], [1.98, 6.72, 7.47], [1.97, 2.55, 10.54], [8.01, 2.77, 10.98], [9.39, 6.49, 4.72], [10.4, 9.03, 4.42], [5.73, 1.35, 4.3], [1.4, 1.19, 7.9], [1.3, 9.6, 8.81], [6.81, 0.17, 8.12], [0.32, 2.45, 5.85], [3.79, 3.12, 3.84], [8.3, 2.73, 3.08], [10.76, 8.35, 10.76], [7.18, 4.93, 4.15], [4.91, 2.71, 6.27], [8.04, 4.61, 9.1], [2.57, 9.22, 6.34], [9.55, 10.55, 8.22], [3.03, 1.17, 5.34], [6.18, 6.57, 0.91], [10.37, 3.35, 9.92], [8.18, 0.16, 10.36], [2.91, 7.75, 2.56], [2.34, 3.99, 1.78], [4.37, 5.44, 2.61], [1.99, 9.88, 3.57], [10.96, 3.79, 3.84], [4.28, 10.07, 2.23], [3.66, 5.01, 6.26], [9.35, 3.97, 5.78], [8.85, 7.99, 9.18], [8.74, 0.63, 4.35], [9.27, 6.39, 0.05], [0.39, 10.8, 5.78], [8.61, 2.06, 8.5], [0.67, 4.89, 6.0], [4.33, 8.13, 7.62], [1.8, 5.08, 10.39], [3.89, 0.6, 8.89], [2.42, 7.66, 9.73], [10.21, 7.99, 6.79], [3.19, 3.36, 8.23], [6.15, 6.59, 9.05], [5.63, 4.32, 8.06], [0.11, 0.78, 10.21], [2.33, 5.47, 3.99], [10.82, 6.46, 9.1], [8.17, 7.44, 2.26]], "P": [[9.93, 7.29, 10.01], [6.74, 7.69, 1.82], [10.81, 3.79, 5.38]], "Si": [[2.8, 9.45, 2.26], [3.19, 4.37, 3.1], [0.26, 2.26, 10.78], [4.38, 2.0, 4.92], [10.36, 7.61, 5.25], [5.75, 8.07, 8.6], [8.75, 3.26, 9.64], [2.66, 4.01, 0.16], [4.32, 3.89, 7.21], [4.13, 8.72, 6.06], [8.32, 0.51, 8.83], [6.86, 5.33, 8.24], [7.58, 4.19, 2.8]]}}, "density": {"method": "The volume that VASP's r²SCAN+rVV10 gave after the learned potential's quench.", "known_error": "It was 4% from the measured density (root mean square) in 45 oxide glasses and dense films.", "g_per_cm3": 2.58}, "thermal_conductivity": {"method": "Calculated by the harmonic theory of Allen and Feldman, in r²SCAN+rVV10 without spin, by our plane-wave PAW DFT code. That relaxed the cell's atoms again at its volume, to 0.003 eV/Å, and found its force constants by perturbation theory, at 500 eV and Γ. They were interpolated to 4×4×4 wavevectors, with the long-ranged forces of the Born charges. A mode's diffusivity sums its couplings to the others by the heat flux, and we gave that sum's delta function a Gaussian's standard deviation of 1.5 meV, which is four spacings of the lower half of the modes. The modes have Bose–Einstein statistics, and the structure is frozen at every temperature. Anharmonicity, the long free paths of sound waves, any electrons' heat and a film's interfaces are left out.", "known_error": "It usually reads low, and it failed its check on films. For about 55 bulk oxide glasses at room temperature, it gave a median 0.8 of the measured value, and 0.65 to 1.1 for eight in ten. About a quarter of those were measured as diffusivities, which we multiplied by our own heat capacities. For 19 oxide and nitride films the median was 0.8 too, but that range was 0.5 to 1.6, and it predicted the changes between one laboratory's films no better than assuming none. In–Zn and In–Ga–Zn oxides read 0.45 to 0.75, and no oxide of Hf or Zr could be checked. Other temperatures are nearly unchecked, and the cold values can be much lower still, as Si₃N₄'s was at 100 K.", "at_300_k_w_per_m_k": 0.962, "along_x_y_and_z_at_300_k_w_per_m_k": [1.08, 0.881, 0.93], "by_temperature_w_per_m_k": {"100 K": 0.453, "150 K": 0.644, "200 K": 0.783, "250 K": 0.885, "300 K": 0.962, "400 K": 1.07, "500 K": 1.13, "600 K": 1.17}}, "dielectric_response": {"method": "Perturbation theory in r²SCAN+rVV10 by our DFT code, on a shifted 2×2×2 mesh, with the ions' part from the harmonic modes at Γ. One soft mode can dominate that part in a cell.", "known_error": "These weren't themselves checked against measurements. In 356 oxide cells both constants were a median 2% above those of a method in VASP, whose static constant erred by about 25% against measured oxides. That one was 1.6 to 1.8 times too high for five of nine films with much La or Zr, and only 0.4 to 0.6 of the four highest measured constants, those of Nb₂O₅, SrTa₂O₆, LaLuO₃ and a bismuth borate.", "electronic_dielectric_constant": 2.4, "static_dielectric_constant": 5.11, "mean_born_charges_e": {"Al": 2.7, "O": -1.66, "P": 3.46, "Si": 3.13}}, "run_times": ["r²SCAN+rVV10 relaxation, perturbation theory with a field and Allen–Feldman sums in our DFT code (102 atoms): 319 s on 16 vCPUs (AMD EPYC)."]}